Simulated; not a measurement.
{"series": "Thermal ALD on Cu(111) with CH3CH2OH", "what_changes": "the metal's precursor", "about": "These values are gathered from the members' own records, and the series may have further members that aren't given here. A pair of members is compared in the methods that have both. The methods disagree on it if two put it in opposite orders, each by more than any stated margin, and it's otherwise too close to tell if one is within that margin. Signs are counted likewise. A percentage is null where the mean size is within the margin. Agreement between methods doesn't show that they're right.", "quantities": [{"quantity": "the lowest temperature at which the film grows, limited or not, in K", "methods_and_checks": ["Doses are 10 Pa of the precursor for 2 s and 100 Pa of each co-reactant for 10 s. optB88-vdW is close kin to rev-vdW-DF2, and RPBE has no dispersion, which can give a molecule a false barrier to landing. The model has only the film's own surface and buries free carbon only where a quantity says so, so it can miss the decomposition that ends a real window. It assumes that by-products never return, so that an uphill cycle can run, that a dose of Si or B limits itself, and that just one layer of a compound film can react in a cycle, and mixes freely. It also assumes that H and a co-reactant's own species don't crowd the precursor's, though in DFT's layers they do. Many windows rest on that, so a note gives rev-vdW-DF2's value with shared crowding where it differs. Each cycle has its own list of steps, whose choice can change a carbon-bearing precursor's growth hundreds of times, and decide whether there is any. A full layer can jam, since a step's products need their whole size in it, which can give a false lack of growth. Growth can be very sensitive to those sizes: making one residue 7% smaller cut one cycle's a hundredfold, and giving fragments that differ only in H their own sizes, in place of one, moved some onsets by over 200 K, in several functionals alike. Growth counts as the film's where it's near its composition, the precursor doesn't go on depositing with its residues, and no one foreign solid stays favoured, with over one atom a nm² of its foreign elements on the face, through all the doses (in unlimited growth, the precursor's) of the last cycle, or of most of the last ones where they swing. One usually is after some dose, so a real film may be impure. Growth doesn't count as self-limited where a longer dose of the precursor, or of a co-reactant with Al or Zn, was found to raise the deposit steeply, to several layers. All four functionals put every checked deposition from a halide, a carbonyl or RuO4 too far uphill, by about half of its enthalpy's mean size, so a lack of growth, or etching, may be false even where they agree. This model missed our pass mark against published processes (70% of each outcome right, and temperatures within 50 K, better than guessing their median and 75% in order). So did an earlier version, whose cases guided its changes. It ran at its own doses, on flat faces, and is fitted to no case, but wasn't built blind to any. Growth counted, self-limited or not, at any temperature that the paper tried, unless one foreign solid stayed favoured. The figures are rev-vdW-DF2's. Its new cases are too few for a pass. Of 6 processes that grew the metal, it grew it in 3, but all of those are just old cases with one more dose. In 6 that grew an oxide or a nitride, it grew no metal, but nothing else either. For 7 precursors, its temperatures of decomposition were a mean 219 K from the published ones (42% of the absolute temperature; +162 K with its sign), or 120 K (23%; +40 K) if their carbon can become graphite, against 85 K for guessing their median. Many of the published ones are only upper bounds, and one is disputed. On the old cases, which are no test of the changes, it grew the metal in 19 of the 24 that did (RPBE in 4, and rev-vdW-DF2 in 2 if every adsorbate crowds every other), and wrongly in 3 of the 11 that didn't. It was off by 78 K (16%; +58 K) in 18 lowest reported temperatures of growth, against 47 K for guessing, and by 267 K (50%; +255 K) in 8 of decomposition, or 126 K (24%; +37 K) with graphite, against 86 K. Most of the processes that grew the metal burn the ligands of Ru, Rh or Ir, and none confirms the model's growth from a chloride, or of a silicide or an aluminide. The model also missed our pass mark on published processes for Co, Cu, Ni, Pt, W and four nitrides, with no silicide or aluminide among them. They were listed beforehand, but the model was then changed after runs on closely related cycles, and a few weren't calculated. In rev-vdW-DF2 it grew the metal in 13 of 15 that did (7 if every adsorbate crowds every other, and 4 in RPBE), though two of those were only a Cu precursor's own decomposition. The count stayed at 13 until more of nitrogen's steps were added, which made it 14, but that came after these results had been seen, so the gain is no test. It grew the metal in just 2 of 12 more that had been set aside as poorer tests. It grew a conducting nitride in 2 of 10 that did, and only from 450 °C. Of 28 that gave an oxide, another nitride or nothing, it wrongly grew the conductor in 11 (4 with that crowding), and nothing in 14. With O₂ or O₃ as the only co-reactant, all 12 processes of Co, Cu, Ni and W really gave oxides, but it gave the metal in 7. It was off by a mean 122 K (23% of the absolute temperature; +89 K with its sign) in 11 lowest reported temperatures of growth, most of all on the nitrides, against 79 K for guessing their median. In 11 temperatures of decomposition, many only bounds and none on Cu or Ni, it was off by 264 K (51%; +264 K), or 135 K (26%; +84 K) with graphite, against 66 K."], "members": [{"member": "Cu(P(CH3)3)(acac)", "note": "None up to 923 K in RPBE. Perhaps lower in rev-vdW-DF2, r²SCAN+rVV10 and optB88-vdW. At 475 to 500 °C in rev-vdW-DF2 the deposit rises in step with the precursor's dose, though the precursor alone deposits almost nothing. That run has only the shared steps, and may crowd the precursor's own O, N or Si differently, so either result may be false. The precursor's carbon has no sink in the model's main runs, so any that stays shuts the face, and limits the growth by assumption. A lack of deposition by the precursor alone, or a window's upper end, is therefore no sign that it's stable. In the other limit, if its carbon can also become graphite with no barrier, which may be too easy, the precursor alone first goes on depositing at 50 °C in rev-vdW-DF2. Only bare C atoms and chains become graphite, so any other fragments can jam the face, and delay that by over 100 K. Growth counts as self-limited at 175 and 375 to 450 °C in rev-vdW-DF2; 425 to 575 °C in r²SCAN+rVV10; 200 to 275, 350 and 425 to 450 °C in optB88-vdW, though it's unlimited at a lower temperature. Only thresholds tell the two apart, so it may still rise in step with the dose. ", "rev-vdW-DF2": 323.0, "r²SCAN+rVV10": 323.0, "optB88-vdW": 323.0}, {"member": "Cu(P(CH3)3)Cp", "note": "None up to 923 K in RPBE. At 500 °C rev-vdW-DF2 favours solid C after Cu(P(CH3)3)Cp, by 1.58 eV an atom. The model keeps such atoms on top, for another dose to remove, so a real film may be less pure, or that solid. As the precursor lands, a ligand already lets go of much of its hold on the metal, so its binding includes that, and its first barriers aren't those of the whole molecule. Whether a search finds such a form is partly chance, and can make similar precursors' binding differ by over 2 eV. The precursor's carbon has no sink in the model's main runs, so any that stays shuts the face, and limits the growth by assumption. A lack of deposition by the precursor alone, or a window's upper end, is therefore no sign that it's stable. In the other limit, if its carbon can also become graphite with no barrier, which may be too easy, the precursor alone first goes on depositing at 400 °C in rev-vdW-DF2. Only bare C atoms and chains become graphite, so any other fragments can jam the face, and delay that by over 100 K. ", "rev-vdW-DF2": 773.0, "r²SCAN+rVV10": 673.0, "optB88-vdW": 748.0}, {"member": "Cu(acac)2", "note": "None up to 923 K in RPBE. Perhaps lower in rev-vdW-DF2, r²SCAN+rVV10 and optB88-vdW. At 475 to 525 °C in rev-vdW-DF2; 525 °C in optB88-vdW the deposit rises in step with the precursor's dose, though the precursor alone deposits almost nothing. That run has only the shared steps, and may crowd the precursor's own O, N or Si differently, so either result may be false. As the precursor lands, a ligand already lets go of much of its hold on the metal, so its binding includes that, and its first barriers aren't those of the whole molecule. Whether a search finds such a form is partly chance, and can make similar precursors' binding differ by over 2 eV. The precursor's carbon has no sink in the model's main runs, so any that stays shuts the face, and limits the growth by assumption. A lack of deposition by the precursor alone, or a window's upper end, is therefore no sign that it's stable. In the other limit, if its carbon can also become graphite with no barrier, which may be too easy, the precursor alone first goes on depositing at 450 °C in rev-vdW-DF2. Only bare C atoms and chains become graphite, so any other fragments can jam the face, and delay that by over 100 K. ", "rev-vdW-DF2": 323.0, "r²SCAN+rVV10": 323.0, "optB88-vdW": 323.0}, {"member": "Cu(dmap)2", "note": "None up to 923 K in RPBE. Perhaps lower in rev-vdW-DF2, r²SCAN+rVV10 and optB88-vdW. Published ALD with this precursor runs at 80 to 175 °C, so any deposition by itself there, and the unlimited growth that follows from it, are probably false. As the precursor lands, a ligand already lets go of much of its hold on the metal, so its binding includes that, and its first barriers aren't those of the whole molecule. Whether a search finds such a form is partly chance, and can make similar precursors' binding differ by over 2 eV. The precursor's carbon has no sink in the model's main runs, so any that stays shuts the face, and limits the growth by assumption. A lack of deposition by the precursor alone, or a window's upper end, is therefore no sign that it's stable. In the other limit, if its carbon can also become graphite with no barrier, which may be too easy, the precursor alone first goes on depositing at 50 °C in rev-vdW-DF2. Only bare C atoms and chains become graphite, so any other fragments can jam the face, and delay that by over 100 K.", "rev-vdW-DF2": 323.0, "r²SCAN+rVV10": 323.0, "optB88-vdW": 323.0}, {"member": "Cu(hfac)(cod)", "note": "None up to 923 K in RPBE. Perhaps lower in rev-vdW-DF2, r²SCAN+rVV10 and optB88-vdW. As the precursor lands, a ligand already lets go of much of its hold on the metal, so its binding includes that, and its first barriers aren't those of the whole molecule. Whether a search finds such a form is partly chance, and can make similar precursors' binding differ by over 2 eV. The precursor's carbon has no sink in the model's main runs, so any that stays shuts the face, and limits the growth by assumption. A lack of deposition by the precursor alone, or a window's upper end, is therefore no sign that it's stable. In the other limit, if its carbon can also become graphite with no barrier, which may be too easy, the precursor alone first goes on depositing at 50 °C in rev-vdW-DF2. Only bare C atoms and chains become graphite, so any other fragments can jam the face, and delay that by over 100 K. Only thresholds tell the two apart, so it may still rise in step with the dose. At 250 °C in r²SCAN+rVV10 the cycles don't settle, but swing, and their mean is given. Such swings need the model's uniform layer, and may not be real.", "rev-vdW-DF2": 323.0, "r²SCAN+rVV10": 323.0, "optB88-vdW": 323.0}, {"member": "Cu(hfac)(vtms)", "note": "None up to 923 K in RPBE. Perhaps lower in rev-vdW-DF2, r²SCAN+rVV10 and optB88-vdW. The precursor's carbon has no sink in the model's main runs, so any that stays shuts the face, and limits the growth by assumption. A lack of deposition by the precursor alone, or a window's upper end, is therefore no sign that it's stable. Other residues, or fragments that don't reach bare C, can still shut the face, so that is no sign of stability either. ", "rev-vdW-DF2": 323.0, "r²SCAN+rVV10": 323.0, "optB88-vdW": 323.0}, {"member": "Cu(hfac)2", "note": "None up to 923 K in r²SCAN+rVV10 and RPBE. Perhaps lower in rev-vdW-DF2 and optB88-vdW. The cycles already deposit from 348 K in r²SCAN+rVV10 (solid C), and only the favouring of that solid keeps this from counting. How much of it would form wasn't calculated. As the precursor lands, a ligand already lets go of much of its hold on the metal, so its binding includes that, and its first barriers aren't those of the whole molecule. Whether a search finds such a form is partly chance, and can make similar precursors' binding differ by over 2 eV. The precursor's carbon has no sink in the model's main runs, so any that stays shuts the face, and limits the growth by assumption. A lack of deposition by the precursor alone, or a window's upper end, is therefore no sign that it's stable. Other residues, or fragments that don't reach bare C, can still shut the face, so that is no sign of stability either. At 200 °C in r²SCAN+rVV10 the cycles don't settle, but swing, and their mean is given. Such swings need the model's uniform layer, and may not be real.", "rev-vdW-DF2": 323.0, "optB88-vdW": 323.0}, {"member": "[Cu(Me-amd)]2", "note": "Perhaps lower in rev-vdW-DF2, r²SCAN+rVV10 and optB88-vdW. As the precursor lands, a ligand already lets go of much of its hold on the metal, so its binding includes that, and its first barriers aren't those of the whole molecule. Whether a search finds such a form is partly chance, and can make similar precursors' binding differ by over 2 eV. The precursor's carbon has no sink in the model's main runs, so any that stays shuts the face, and limits the growth by assumption. A lack of deposition by the precursor alone, or a window's upper end, is therefore no sign that it's stable. In the other limit, if its carbon can also become graphite with no barrier, which may be too easy, the precursor alone first goes on depositing at 125 °C in rev-vdW-DF2. Only bare C atoms and chains become graphite, so any other fragments can jam the face, and delay that by over 100 K.", "rev-vdW-DF2": 323.0, "r²SCAN+rVV10": 323.0, "optB88-vdW": 323.0, "RPBE": 698.0}, {"member": "[Cu(iPr-amd)]2", "note": "None up to 923 K in RPBE. Perhaps lower in rev-vdW-DF2, r²SCAN+rVV10 and optB88-vdW. The cycles already deposit from 923 K in RPBE (solid C), and only the favouring of that solid keeps this from counting. How much of it would form wasn't calculated. As the precursor lands, a ligand already lets go of much of its hold on the metal, so its binding includes that, and its first barriers aren't those of the whole molecule. Whether a search finds such a form is partly chance, and can make similar precursors' binding differ by over 2 eV. The precursor's carbon has no sink in the model's main runs, so any that stays shuts the face, and limits the growth by assumption. A lack of deposition by the precursor alone, or a window's upper end, is therefore no sign that it's stable. In the other limit, if its carbon can also become graphite with no barrier, which may be too easy, the precursor alone first goes on depositing at 50 °C in rev-vdW-DF2. Only bare C atoms and chains become graphite, so any other fragments can jam the face, and delay that by over 100 K.", "rev-vdW-DF2": 323.0, "r²SCAN+rVV10": 323.0, "optB88-vdW": 323.0}, {"member": "[CuCl]3", "note": "None up to 923 K in RPBE. For this halide the functionals may err downhill. rev-vdW-DF2's enthalpy of 1/4 [CuCl]4(g) → Cu(s) + 1/2 Cl2(g) at 25 °C is 0.72 eV, 28% under ωB97M-V's 1.00 (which uses the metal's measured sublimation), and optB88-vdW's is near it. So their growth, above all by the precursor alone, may be false or begin too cold. In rev-vdW-DF2 CuCl's dose is over 10,000 times its vapour pressure at 50 °C, so it would probably just condense there. The model doesn't let it, so any growth there may be false. Growth counts as self-limited at 550 °C in rev-vdW-DF2; 500 to 600 °C in optB88-vdW, though it's unlimited at a lower temperature. Only thresholds tell the two apart, so it may still rise in step with the dose.", "rev-vdW-DF2": 748.0, "r²SCAN+rVV10": 798.0, "optB88-vdW": 748.0}, {"member": "[CuI]3", "note": "For this halide the functionals may err downhill. rev-vdW-DF2's enthalpy of 1/4 [CuI]4(g) → Cu(s) + 1/2 I2(g) at 25 °C is 0.16 eV, 62% under ωB97M-V's 0.42 (which uses the metal's measured sublimation), and optB88-vdW's is near it. So their growth, above all by the precursor alone, may be false or begin too cold. In rev-vdW-DF2 CuI's dose is over 10,000 times its vapour pressure at 50 to 175 °C, so it would probably just condense there. The model doesn't let it, so any growth there may be false.", "rev-vdW-DF2": 573.0, "r²SCAN+rVV10": 648.0, "optB88-vdW": 573.0, "RPBE": 548.0}], "agreement": {"all methods but RPBE": {"on_each_member's_sign": {"agree": 11, "disagree": 0}, "on_each_pair's_order": {"disagree": 0, "too_close_to_tell": 30}}, "all methods": {"on_each_member's_sign": {"agree": 11, "disagree": 0}, "on_each_pair's_order": {"agree": 24, "disagree": 1, "too_close_to_tell": 30}}, "optB88-vdW against rev-vdW-DF2": {"on_each_member's_sign": {"agree": 11, "disagree": 0}, "on_each_pair's_order": {"agree": 26, "disagree": 0, "too_close_to_tell": 29}, "mean_difference": -2.27, "mean_absolute_difference_as_percent_of_the_mean_size": 0.5, "mean_absolute_difference_in_changes_between_members_as_percent_of_their_mean_size": 2.7}, "r²SCAN+rVV10 against rev-vdW-DF2": {"on_each_member's_sign": {"agree": 10, "disagree": 0}, "on_each_pair's_order": {"agree": 22, "disagree": 0, "too_close_to_tell": 23}, "mean_difference": 2.5, "mean_absolute_difference_as_percent_of_the_mean_size": 5.2, "mean_absolute_difference_in_changes_between_members_as_percent_of_their_mean_size": 23.3}, "RPBE against rev-vdW-DF2": {"on_each_member's_sign": {"agree": 2, "disagree": 0}, "on_each_pair's_order": {"agree": 0, "disagree": 1}, "mean_difference": 175.0, "mean_absolute_difference_as_percent_of_the_mean_size": 44.6, "mean_absolute_difference_in_changes_between_members_as_percent_of_their_mean_size": 160.0}}}, {"quantity": "the lowest temperature at which the precursor by itself goes on depositing its metal, or a carbide, nitride, oxide or phosphide of it, in K", "methods_and_checks": ["Doses are 10 Pa of the precursor for 2 s and 100 Pa of each co-reactant for 10 s. optB88-vdW is close kin to rev-vdW-DF2, and RPBE has no dispersion, which can give a molecule a false barrier to landing. The model has only the film's own surface and buries free carbon only where a quantity says so, so it can miss the decomposition that ends a real window. It assumes that by-products never return, so that an uphill cycle can run, that a dose of Si or B limits itself, and that just one layer of a compound film can react in a cycle, and mixes freely. It also assumes that H and a co-reactant's own species don't crowd the precursor's, though in DFT's layers they do. Many windows rest on that, so a note gives rev-vdW-DF2's value with shared crowding where it differs. Each cycle has its own list of steps, whose choice can change a carbon-bearing precursor's growth hundreds of times, and decide whether there is any. A full layer can jam, since a step's products need their whole size in it, which can give a false lack of growth. Growth can be very sensitive to those sizes: making one residue 7% smaller cut one cycle's a hundredfold, and giving fragments that differ only in H their own sizes, in place of one, moved some onsets by over 200 K, in several functionals alike. Growth counts as the film's where it's near its composition, the precursor doesn't go on depositing with its residues, and no one foreign solid stays favoured, with over one atom a nm² of its foreign elements on the face, through all the doses (in unlimited growth, the precursor's) of the last cycle, or of most of the last ones where they swing. One usually is after some dose, so a real film may be impure. Growth doesn't count as self-limited where a longer dose of the precursor, or of a co-reactant with Al or Zn, was found to raise the deposit steeply, to several layers. All four functionals put every checked deposition from a halide, a carbonyl or RuO4 too far uphill, by about half of its enthalpy's mean size, so a lack of growth, or etching, may be false even where they agree. This model missed our pass mark against published processes (70% of each outcome right, and temperatures within 50 K, better than guessing their median and 75% in order). So did an earlier version, whose cases guided its changes. It ran at its own doses, on flat faces, and is fitted to no case, but wasn't built blind to any. Growth counted, self-limited or not, at any temperature that the paper tried, unless one foreign solid stayed favoured. The figures are rev-vdW-DF2's. Its new cases are too few for a pass. Of 6 processes that grew the metal, it grew it in 3, but all of those are just old cases with one more dose. In 6 that grew an oxide or a nitride, it grew no metal, but nothing else either. For 7 precursors, its temperatures of decomposition were a mean 219 K from the published ones (42% of the absolute temperature; +162 K with its sign), or 120 K (23%; +40 K) if their carbon can become graphite, against 85 K for guessing their median. Many of the published ones are only upper bounds, and one is disputed. On the old cases, which are no test of the changes, it grew the metal in 19 of the 24 that did (RPBE in 4, and rev-vdW-DF2 in 2 if every adsorbate crowds every other), and wrongly in 3 of the 11 that didn't. It was off by 78 K (16%; +58 K) in 18 lowest reported temperatures of growth, against 47 K for guessing, and by 267 K (50%; +255 K) in 8 of decomposition, or 126 K (24%; +37 K) with graphite, against 86 K. Most of the processes that grew the metal burn the ligands of Ru, Rh or Ir, and none confirms the model's growth from a chloride, or of a silicide or an aluminide. The model also missed our pass mark on published processes for Co, Cu, Ni, Pt, W and four nitrides, with no silicide or aluminide among them. They were listed beforehand, but the model was then changed after runs on closely related cycles, and a few weren't calculated. In rev-vdW-DF2 it grew the metal in 13 of 15 that did (7 if every adsorbate crowds every other, and 4 in RPBE), though two of those were only a Cu precursor's own decomposition. The count stayed at 13 until more of nitrogen's steps were added, which made it 14, but that came after these results had been seen, so the gain is no test. It grew the metal in just 2 of 12 more that had been set aside as poorer tests. It grew a conducting nitride in 2 of 10 that did, and only from 450 °C. Of 28 that gave an oxide, another nitride or nothing, it wrongly grew the conductor in 11 (4 with that crowding), and nothing in 14. With O₂ or O₃ as the only co-reactant, all 12 processes of Co, Cu, Ni and W really gave oxides, but it gave the metal in 7. It was off by a mean 122 K (23% of the absolute temperature; +89 K with its sign) in 11 lowest reported temperatures of growth, most of all on the nitrides, against 79 K for guessing their median. In 11 temperatures of decomposition, many only bounds and none on Cu or Ni, it was off by 264 K (51%; +264 K), or 135 K (26%; +84 K) with graphite, against 66 K."], "members": [{"member": "Cu(P(CH3)3)(acac)", "note": "No temperature can be given in RPBE. Perhaps lower in rev-vdW-DF2, r²SCAN+rVV10 and optB88-vdW. At 475 to 500 °C in rev-vdW-DF2 the deposit rises in step with the precursor's dose, though the precursor alone deposits almost nothing. That run has only the shared steps, and may crowd the precursor's own O, N or Si differently, so either result may be false. The precursor's carbon has no sink in the model's main runs, so any that stays shuts the face, and limits the growth by assumption. A lack of deposition by the precursor alone, or a window's upper end, is therefore no sign that it's stable. In the other limit, if its carbon can also become graphite with no barrier, which may be too easy, the precursor alone first goes on depositing at 50 °C in rev-vdW-DF2. Only bare C atoms and chains become graphite, so any other fragments can jam the face, and delay that by over 100 K.", "rev-vdW-DF2": 323.0, "r²SCAN+rVV10": 323.0, "optB88-vdW": 323.0}, {"member": "Cu(P(CH3)3)Cp", "note": "No temperature can be given in rev-vdW-DF2, r²SCAN+rVV10, optB88-vdW and RPBE. As the precursor lands, a ligand already lets go of much of its hold on the metal, so its binding includes that, and its first barriers aren't those of the whole molecule. Whether a search finds such a form is partly chance, and can make similar precursors' binding differ by over 2 eV. The precursor's carbon has no sink in the model's main runs, so any that stays shuts the face, and limits the growth by assumption. A lack of deposition by the precursor alone, or a window's upper end, is therefore no sign that it's stable. In the other limit, if its carbon can also become graphite with no barrier, which may be too easy, the precursor alone first goes on depositing at 400 °C in rev-vdW-DF2. Only bare C atoms and chains become graphite, so any other fragments can jam the face, and delay that by over 100 K."}, {"member": "Cu(acac)2", "note": "No temperature can be given in RPBE. With shared crowding, none. At 475 to 525 °C in rev-vdW-DF2; 525 °C in optB88-vdW the deposit rises in step with the precursor's dose, though the precursor alone deposits almost nothing. That run has only the shared steps, and may crowd the precursor's own O, N or Si differently, so either result may be false. As the precursor lands, a ligand already lets go of much of its hold on the metal, so its binding includes that, and its first barriers aren't those of the whole molecule. Whether a search finds such a form is partly chance, and can make similar precursors' binding differ by over 2 eV. The precursor's carbon has no sink in the model's main runs, so any that stays shuts the face, and limits the growth by assumption. A lack of deposition by the precursor alone, or a window's upper end, is therefore no sign that it's stable. In the other limit, if its carbon can also become graphite with no barrier, which may be too easy, the precursor alone first goes on depositing at 450 °C in rev-vdW-DF2. Only bare C atoms and chains become graphite, so any other fragments can jam the face, and delay that by over 100 K.", "rev-vdW-DF2": 923.0, "r²SCAN+rVV10": 923.0, "optB88-vdW": 923.0}, {"member": "Cu(dmap)2", "note": "No temperature can be given in RPBE. Perhaps lower in rev-vdW-DF2, r²SCAN+rVV10 and optB88-vdW. Published ALD with this precursor runs at 80 to 175 °C, so any deposition by itself there, and the unlimited growth that follows from it, are probably false. As the precursor lands, a ligand already lets go of much of its hold on the metal, so its binding includes that, and its first barriers aren't those of the whole molecule. Whether a search finds such a form is partly chance, and can make similar precursors' binding differ by over 2 eV. The precursor's carbon has no sink in the model's main runs, so any that stays shuts the face, and limits the growth by assumption. A lack of deposition by the precursor alone, or a window's upper end, is therefore no sign that it's stable. In the other limit, if its carbon can also become graphite with no barrier, which may be too easy, the precursor alone first goes on depositing at 50 °C in rev-vdW-DF2. Only bare C atoms and chains become graphite, so any other fragments can jam the face, and delay that by over 100 K.", "rev-vdW-DF2": 323.0, "r²SCAN+rVV10": 323.0, "optB88-vdW": 323.0}, {"member": "Cu(hfac)(cod)", "note": "No temperature can be given in RPBE. Perhaps lower in rev-vdW-DF2, r²SCAN+rVV10 and optB88-vdW. As the precursor lands, a ligand already lets go of much of its hold on the metal, so its binding includes that, and its first barriers aren't those of the whole molecule. Whether a search finds such a form is partly chance, and can make similar precursors' binding differ by over 2 eV. The precursor's carbon has no sink in the model's main runs, so any that stays shuts the face, and limits the growth by assumption. A lack of deposition by the precursor alone, or a window's upper end, is therefore no sign that it's stable. In the other limit, if its carbon can also become graphite with no barrier, which may be too easy, the precursor alone first goes on depositing at 50 °C in rev-vdW-DF2. Only bare C atoms and chains become graphite, so any other fragments can jam the face, and delay that by over 100 K.", "rev-vdW-DF2": 323.0, "r²SCAN+rVV10": 323.0, "optB88-vdW": 323.0}, {"member": "Cu(hfac)(vtms)", "note": "No temperature can be given in rev-vdW-DF2, r²SCAN+rVV10, optB88-vdW and RPBE. The precursor's carbon has no sink in the model's main runs, so any that stays shuts the face, and limits the growth by assumption. A lack of deposition by the precursor alone, or a window's upper end, is therefore no sign that it's stable. Other residues, or fragments that don't reach bare C, can still shut the face, so that is no sign of stability either."}, {"member": "Cu(hfac)2", "note": "No temperature can be given in rev-vdW-DF2, r²SCAN+rVV10, optB88-vdW and RPBE. As the precursor lands, a ligand already lets go of much of its hold on the metal, so its binding includes that, and its first barriers aren't those of the whole molecule. Whether a search finds such a form is partly chance, and can make similar precursors' binding differ by over 2 eV. The precursor's carbon has no sink in the model's main runs, so any that stays shuts the face, and limits the growth by assumption. A lack of deposition by the precursor alone, or a window's upper end, is therefore no sign that it's stable. Other residues, or fragments that don't reach bare C, can still shut the face, so that is no sign of stability either."}, {"member": "[Cu(Me-amd)]2", "note": "As the precursor lands, a ligand already lets go of much of its hold on the metal, so its binding includes that, and its first barriers aren't those of the whole molecule. Whether a search finds such a form is partly chance, and can make similar precursors' binding differ by over 2 eV. The precursor's carbon has no sink in the model's main runs, so any that stays shuts the face, and limits the growth by assumption. A lack of deposition by the precursor alone, or a window's upper end, is therefore no sign that it's stable. In the other limit, if its carbon can also become graphite with no barrier, which may be too easy, the precursor alone first goes on depositing at 125 °C in rev-vdW-DF2. Only bare C atoms and chains become graphite, so any other fragments can jam the face, and delay that by over 100 K.", "rev-vdW-DF2": 398.0, "r²SCAN+rVV10": 348.0, "optB88-vdW": 398.0, "RPBE": 698.0}, {"member": "[Cu(iPr-amd)]2", "note": "No temperature can be given in RPBE. Perhaps lower in rev-vdW-DF2, r²SCAN+rVV10 and optB88-vdW. As the precursor lands, a ligand already lets go of much of its hold on the metal, so its binding includes that, and its first barriers aren't those of the whole molecule. Whether a search finds such a form is partly chance, and can make similar precursors' binding differ by over 2 eV. The precursor's carbon has no sink in the model's main runs, so any that stays shuts the face, and limits the growth by assumption. A lack of deposition by the precursor alone, or a window's upper end, is therefore no sign that it's stable. In the other limit, if its carbon can also become graphite with no barrier, which may be too easy, the precursor alone first goes on depositing at 50 °C in rev-vdW-DF2. Only bare C atoms and chains become graphite, so any other fragments can jam the face, and delay that by over 100 K.", "rev-vdW-DF2": 323.0, "r²SCAN+rVV10": 323.0, "optB88-vdW": 323.0}, {"member": "[CuCl]3", "note": "None up to 923 K in RPBE. For this halide the functionals may err downhill. rev-vdW-DF2's enthalpy of 1/4 [CuCl]4(g) → Cu(s) + 1/2 Cl2(g) at 25 °C is 0.72 eV, 28% under ωB97M-V's 1.00 (which uses the metal's measured sublimation), and optB88-vdW's is near it. So their growth, above all by the precursor alone, may be false or begin too cold. In rev-vdW-DF2 CuCl's dose is over 10,000 times its vapour pressure at 50 °C, so it would probably just condense there. The model doesn't let it, so any growth there may be false.", "rev-vdW-DF2": 773.0, "r²SCAN+rVV10": 798.0, "optB88-vdW": 798.0}, {"member": "[CuI]3", "note": "For this halide the functionals may err downhill. rev-vdW-DF2's enthalpy of 1/4 [CuI]4(g) → Cu(s) + 1/2 I2(g) at 25 °C is 0.16 eV, 62% under ωB97M-V's 0.42 (which uses the metal's measured sublimation), and optB88-vdW's is near it. So their growth, above all by the precursor alone, may be false or begin too cold. In rev-vdW-DF2 CuI's dose is over 10,000 times its vapour pressure at 50 to 175 °C, so it would probably just condense there. The model doesn't let it, so any growth there may be false.", "rev-vdW-DF2": 598.0, "r²SCAN+rVV10": 673.0, "optB88-vdW": 598.0, "RPBE": 548.0}], "agreement": {"all methods but RPBE": {"on_each_member's_sign": {"agree": 8, "disagree": 0}, "on_each_pair's_order": {"agree": 18, "disagree": 0, "too_close_to_tell": 10}}, "all methods": {"on_each_member's_sign": {"agree": 8, "disagree": 0}, "on_each_pair's_order": {"agree": 17, "disagree": 1, "too_close_to_tell": 10}}, "r²SCAN+rVV10 against rev-vdW-DF2": {"on_each_member's_sign": {"agree": 8, "disagree": 0}, "on_each_pair's_order": {"agree": 18, "disagree": 0, "too_close_to_tell": 10}, "mean_difference": 6.25, "mean_absolute_difference_as_percent_of_the_mean_size": 3.8, "mean_absolute_difference_in_changes_between_members_as_percent_of_their_mean_size": 13.6}, "optB88-vdW against rev-vdW-DF2": {"on_each_member's_sign": {"agree": 8, "disagree": 0}, "on_each_pair's_order": {"agree": 22, "disagree": 0, "too_close_to_tell": 6}, "mean_difference": 3.12, "mean_absolute_difference_as_percent_of_the_mean_size": 0.6, "mean_absolute_difference_in_changes_between_members_as_percent_of_their_mean_size": 2.4}, "RPBE against rev-vdW-DF2": {"on_each_member's_sign": {"agree": 2, "disagree": 0}, "on_each_pair's_order": {"agree": 0, "disagree": 1}, "mean_difference": 125.0, "mean_absolute_difference_as_percent_of_the_mean_size": 35.1, "mean_absolute_difference_in_changes_between_members_as_percent_of_their_mean_size": 175.0}}}, {"quantity": "the lowest temperature at which one dose of the precursor by itself leaves a C atom a nm² in broken ligands, in K", "methods_and_checks": ["Doses are 10 Pa of the precursor for 2 s and 100 Pa of each co-reactant for 10 s. optB88-vdW is close kin to rev-vdW-DF2, and RPBE has no dispersion, which can give a molecule a false barrier to landing. The model has only the film's own surface and buries free carbon only where a quantity says so, so it can miss the decomposition that ends a real window. It assumes that by-products never return, so that an uphill cycle can run, that a dose of Si or B limits itself, and that just one layer of a compound film can react in a cycle, and mixes freely. It also assumes that H and a co-reactant's own species don't crowd the precursor's, though in DFT's layers they do. Many windows rest on that, so a note gives rev-vdW-DF2's value with shared crowding where it differs. Each cycle has its own list of steps, whose choice can change a carbon-bearing precursor's growth hundreds of times, and decide whether there is any. A full layer can jam, since a step's products need their whole size in it, which can give a false lack of growth. Growth can be very sensitive to those sizes: making one residue 7% smaller cut one cycle's a hundredfold, and giving fragments that differ only in H their own sizes, in place of one, moved some onsets by over 200 K, in several functionals alike. Growth counts as the film's where it's near its composition, the precursor doesn't go on depositing with its residues, and no one foreign solid stays favoured, with over one atom a nm² of its foreign elements on the face, through all the doses (in unlimited growth, the precursor's) of the last cycle, or of most of the last ones where they swing. One usually is after some dose, so a real film may be impure. Growth doesn't count as self-limited where a longer dose of the precursor, or of a co-reactant with Al or Zn, was found to raise the deposit steeply, to several layers. All four functionals put every checked deposition from a halide, a carbonyl or RuO4 too far uphill, by about half of its enthalpy's mean size, so a lack of growth, or etching, may be false even where they agree. This model missed our pass mark against published processes (70% of each outcome right, and temperatures within 50 K, better than guessing their median and 75% in order). So did an earlier version, whose cases guided its changes. It ran at its own doses, on flat faces, and is fitted to no case, but wasn't built blind to any. Growth counted, self-limited or not, at any temperature that the paper tried, unless one foreign solid stayed favoured. The figures are rev-vdW-DF2's. Its new cases are too few for a pass. Of 6 processes that grew the metal, it grew it in 3, but all of those are just old cases with one more dose. In 6 that grew an oxide or a nitride, it grew no metal, but nothing else either. For 7 precursors, its temperatures of decomposition were a mean 219 K from the published ones (42% of the absolute temperature; +162 K with its sign), or 120 K (23%; +40 K) if their carbon can become graphite, against 85 K for guessing their median. Many of the published ones are only upper bounds, and one is disputed. On the old cases, which are no test of the changes, it grew the metal in 19 of the 24 that did (RPBE in 4, and rev-vdW-DF2 in 2 if every adsorbate crowds every other), and wrongly in 3 of the 11 that didn't. It was off by 78 K (16%; +58 K) in 18 lowest reported temperatures of growth, against 47 K for guessing, and by 267 K (50%; +255 K) in 8 of decomposition, or 126 K (24%; +37 K) with graphite, against 86 K. Most of the processes that grew the metal burn the ligands of Ru, Rh or Ir, and none confirms the model's growth from a chloride, or of a silicide or an aluminide. The model also missed our pass mark on published processes for Co, Cu, Ni, Pt, W and four nitrides, with no silicide or aluminide among them. They were listed beforehand, but the model was then changed after runs on closely related cycles, and a few weren't calculated. In rev-vdW-DF2 it grew the metal in 13 of 15 that did (7 if every adsorbate crowds every other, and 4 in RPBE), though two of those were only a Cu precursor's own decomposition. The count stayed at 13 until more of nitrogen's steps were added, which made it 14, but that came after these results had been seen, so the gain is no test. It grew the metal in just 2 of 12 more that had been set aside as poorer tests. It grew a conducting nitride in 2 of 10 that did, and only from 450 °C. Of 28 that gave an oxide, another nitride or nothing, it wrongly grew the conductor in 11 (4 with that crowding), and nothing in 14. With O₂ or O₃ as the only co-reactant, all 12 processes of Co, Cu, Ni and W really gave oxides, but it gave the metal in 7. It was off by a mean 122 K (23% of the absolute temperature; +89 K with its sign) in 11 lowest reported temperatures of growth, most of all on the nitrides, against 79 K for guessing their median. In 11 temperatures of decomposition, many only bounds and none on Cu or Ni, it was off by 264 K (51%; +264 K), or 135 K (26%; +84 K) with graphite, against 66 K."], "members": [{"member": "Cu(P(CH3)3)(acac)", "note": "None up to 923 K in RPBE. Perhaps lower in r²SCAN+rVV10. At 475 to 500 °C in rev-vdW-DF2 the deposit rises in step with the precursor's dose, though the precursor alone deposits almost nothing. That run has only the shared steps, and may crowd the precursor's own O, N or Si differently, so either result may be false. The precursor's carbon has no sink in the model's main runs, so any that stays shuts the face, and limits the growth by assumption. A lack of deposition by the precursor alone, or a window's upper end, is therefore no sign that it's stable. In the other limit, if its carbon can also become graphite with no barrier, which may be too easy, the precursor alone first goes on depositing at 50 °C in rev-vdW-DF2. Only bare C atoms and chains become graphite, so any other fragments can jam the face, and delay that by over 100 K.", "rev-vdW-DF2": 398.0, "r²SCAN+rVV10": 323.0, "optB88-vdW": 448.0}, {"member": "Cu(P(CH3)3)Cp", "note": "None up to 923 K in RPBE. With shared crowding, 623 K. As the precursor lands, a ligand already lets go of much of its hold on the metal, so its binding includes that, and its first barriers aren't those of the whole molecule. Whether a search finds such a form is partly chance, and can make similar precursors' binding differ by over 2 eV. The precursor's carbon has no sink in the model's main runs, so any that stays shuts the face, and limits the growth by assumption. A lack of deposition by the precursor alone, or a window's upper end, is therefore no sign that it's stable. In the other limit, if its carbon can also become graphite with no barrier, which may be too easy, the precursor alone first goes on depositing at 400 °C in rev-vdW-DF2. Only bare C atoms and chains become graphite, so any other fragments can jam the face, and delay that by over 100 K.", "rev-vdW-DF2": 598.0, "r²SCAN+rVV10": 598.0, "optB88-vdW": 623.0}, {"member": "Cu(acac)2", "note": "None up to 923 K in RPBE. Perhaps lower in r²SCAN+rVV10. At 475 to 525 °C in rev-vdW-DF2; 525 °C in optB88-vdW the deposit rises in step with the precursor's dose, though the precursor alone deposits almost nothing. That run has only the shared steps, and may crowd the precursor's own O, N or Si differently, so either result may be false. As the precursor lands, a ligand already lets go of much of its hold on the metal, so its binding includes that, and its first barriers aren't those of the whole molecule. Whether a search finds such a form is partly chance, and can make similar precursors' binding differ by over 2 eV. The precursor's carbon has no sink in the model's main runs, so any that stays shuts the face, and limits the growth by assumption. A lack of deposition by the precursor alone, or a window's upper end, is therefore no sign that it's stable. In the other limit, if its carbon can also become graphite with no barrier, which may be too easy, the precursor alone first goes on depositing at 450 °C in rev-vdW-DF2. Only bare C atoms and chains become graphite, so any other fragments can jam the face, and delay that by over 100 K.", "rev-vdW-DF2": 398.0, "r²SCAN+rVV10": 323.0, "optB88-vdW": 448.0}, {"member": "Cu(dmap)2", "note": "None up to 923 K in rev-vdW-DF2, optB88-vdW and RPBE. Published ALD with this precursor runs at 80 to 175 °C, so any deposition by itself there, and the unlimited growth that follows from it, are probably false. As the precursor lands, a ligand already lets go of much of its hold on the metal, so its binding includes that, and its first barriers aren't those of the whole molecule. Whether a search finds such a form is partly chance, and can make similar precursors' binding differ by over 2 eV. The precursor's carbon has no sink in the model's main runs, so any that stays shuts the face, and limits the growth by assumption. A lack of deposition by the precursor alone, or a window's upper end, is therefore no sign that it's stable. In the other limit, if its carbon can also become graphite with no barrier, which may be too easy, the precursor alone first goes on depositing at 50 °C in rev-vdW-DF2. Only bare C atoms and chains become graphite, so any other fragments can jam the face, and delay that by over 100 K.", "r²SCAN+rVV10": 698.0}, {"member": "Cu(hfac)(cod)", "note": "None up to 923 K in RPBE. As the precursor lands, a ligand already lets go of much of its hold on the metal, so its binding includes that, and its first barriers aren't those of the whole molecule. Whether a search finds such a form is partly chance, and can make similar precursors' binding differ by over 2 eV. The precursor's carbon has no sink in the model's main runs, so any that stays shuts the face, and limits the growth by assumption. A lack of deposition by the precursor alone, or a window's upper end, is therefore no sign that it's stable. In the other limit, if its carbon can also become graphite with no barrier, which may be too easy, the precursor alone first goes on depositing at 50 °C in rev-vdW-DF2. Only bare C atoms and chains become graphite, so any other fragments can jam the face, and delay that by over 100 K.", "rev-vdW-DF2": 373.0, "r²SCAN+rVV10": 348.0, "optB88-vdW": 398.0}, {"member": "Cu(hfac)(vtms)", "note": "None up to 923 K in RPBE. The precursor's carbon has no sink in the model's main runs, so any that stays shuts the face, and limits the growth by assumption. A lack of deposition by the precursor alone, or a window's upper end, is therefore no sign that it's stable. Other residues, or fragments that don't reach bare C, can still shut the face, so that is no sign of stability either.", "rev-vdW-DF2": 373.0, "r²SCAN+rVV10": 348.0, "optB88-vdW": 398.0}, {"member": "Cu(hfac)2", "note": "None up to 923 K in RPBE. As the precursor lands, a ligand already lets go of much of its hold on the metal, so its binding includes that, and its first barriers aren't those of the whole molecule. Whether a search finds such a form is partly chance, and can make similar precursors' binding differ by over 2 eV. The precursor's carbon has no sink in the model's main runs, so any that stays shuts the face, and limits the growth by assumption. A lack of deposition by the precursor alone, or a window's upper end, is therefore no sign that it's stable. Other residues, or fragments that don't reach bare C, can still shut the face, so that is no sign of stability either.", "rev-vdW-DF2": 373.0, "r²SCAN+rVV10": 373.0, "optB88-vdW": 398.0}, {"member": "[Cu(Me-amd)]2", "note": "None up to 923 K in RPBE. As the precursor lands, a ligand already lets go of much of its hold on the metal, so its binding includes that, and its first barriers aren't those of the whole molecule. Whether a search finds such a form is partly chance, and can make similar precursors' binding differ by over 2 eV. The precursor's carbon has no sink in the model's main runs, so any that stays shuts the face, and limits the growth by assumption. A lack of deposition by the precursor alone, or a window's upper end, is therefore no sign that it's stable. In the other limit, if its carbon can also become graphite with no barrier, which may be too easy, the precursor alone first goes on depositing at 125 °C in rev-vdW-DF2. Only bare C atoms and chains become graphite, so any other fragments can jam the face, and delay that by over 100 K.", "rev-vdW-DF2": 398.0, "r²SCAN+rVV10": 423.0, "optB88-vdW": 698.0}, {"member": "[Cu(iPr-amd)]2", "note": "Perhaps lower in rev-vdW-DF2 and r²SCAN+rVV10. As the precursor lands, a ligand already lets go of much of its hold on the metal, so its binding includes that, and its first barriers aren't those of the whole molecule. Whether a search finds such a form is partly chance, and can make similar precursors' binding differ by over 2 eV. The precursor's carbon has no sink in the model's main runs, so any that stays shuts the face, and limits the growth by assumption. A lack of deposition by the precursor alone, or a window's upper end, is therefore no sign that it's stable. In the other limit, if its carbon can also become graphite with no barrier, which may be too easy, the precursor alone first goes on depositing at 50 °C in rev-vdW-DF2. Only bare C atoms and chains become graphite, so any other fragments can jam the face, and delay that by over 100 K.", "rev-vdW-DF2": 323.0, "r²SCAN+rVV10": 323.0, "optB88-vdW": 348.0, "RPBE": 723.0}], "agreement": {"all methods but RPBE": {"on_each_member's_sign": {"agree": 8, "disagree": 0}, "on_each_pair's_order": {"agree": 8, "disagree": 3, "too_close_to_tell": 17}}, "all methods": {"on_each_member's_sign": {"agree": 8, "disagree": 0}, "on_each_pair's_order": {"agree": 8, "disagree": 3, "too_close_to_tell": 17}}, "rev-vdW-DF2 against r²SCAN+rVV10": {"on_each_member's_sign": {"agree": 8, "disagree": 0}, "on_each_pair's_order": {"agree": 9, "disagree": 0, "too_close_to_tell": 19}, "mean_difference": 21.9, "mean_absolute_difference_as_percent_of_the_mean_size": 7.4, "mean_absolute_difference_in_changes_between_members_as_percent_of_their_mean_size": 45.6}, "optB88-vdW against r²SCAN+rVV10": {"on_each_member's_sign": {"agree": 8, "disagree": 0}, "on_each_pair's_order": {"agree": 13, "disagree": 3, "too_close_to_tell": 12}, "mean_difference": 87.5, "mean_absolute_difference_as_percent_of_the_mean_size": 22.9, "mean_absolute_difference_in_changes_between_members_as_percent_of_their_mean_size": 99.0}}}, {"quantity": "the lowest temperature at which the precursor by itself goes on depositing if its carbon can also become graphite with no barrier, in K", "methods_and_checks": ["Doses are 10 Pa of the precursor for 2 s and 100 Pa of each co-reactant for 10 s. optB88-vdW is close kin to rev-vdW-DF2, and RPBE has no dispersion, which can give a molecule a false barrier to landing. The model has only the film's own surface and buries free carbon only where a quantity says so, so it can miss the decomposition that ends a real window. It assumes that by-products never return, so that an uphill cycle can run, that a dose of Si or B limits itself, and that just one layer of a compound film can react in a cycle, and mixes freely. It also assumes that H and a co-reactant's own species don't crowd the precursor's, though in DFT's layers they do. Many windows rest on that, so a note gives rev-vdW-DF2's value with shared crowding where it differs. Each cycle has its own list of steps, whose choice can change a carbon-bearing precursor's growth hundreds of times, and decide whether there is any. A full layer can jam, since a step's products need their whole size in it, which can give a false lack of growth. Growth can be very sensitive to those sizes: making one residue 7% smaller cut one cycle's a hundredfold, and giving fragments that differ only in H their own sizes, in place of one, moved some onsets by over 200 K, in several functionals alike. Growth counts as the film's where it's near its composition, the precursor doesn't go on depositing with its residues, and no one foreign solid stays favoured, with over one atom a nm² of its foreign elements on the face, through all the doses (in unlimited growth, the precursor's) of the last cycle, or of most of the last ones where they swing. One usually is after some dose, so a real film may be impure. Growth doesn't count as self-limited where a longer dose of the precursor, or of a co-reactant with Al or Zn, was found to raise the deposit steeply, to several layers. All four functionals put every checked deposition from a halide, a carbonyl or RuO4 too far uphill, by about half of its enthalpy's mean size, so a lack of growth, or etching, may be false even where they agree. This model missed our pass mark against published processes (70% of each outcome right, and temperatures within 50 K, better than guessing their median and 75% in order). So did an earlier version, whose cases guided its changes. It ran at its own doses, on flat faces, and is fitted to no case, but wasn't built blind to any. Growth counted, self-limited or not, at any temperature that the paper tried, unless one foreign solid stayed favoured. The figures are rev-vdW-DF2's. Its new cases are too few for a pass. Of 6 processes that grew the metal, it grew it in 3, but all of those are just old cases with one more dose. In 6 that grew an oxide or a nitride, it grew no metal, but nothing else either. For 7 precursors, its temperatures of decomposition were a mean 219 K from the published ones (42% of the absolute temperature; +162 K with its sign), or 120 K (23%; +40 K) if their carbon can become graphite, against 85 K for guessing their median. Many of the published ones are only upper bounds, and one is disputed. On the old cases, which are no test of the changes, it grew the metal in 19 of the 24 that did (RPBE in 4, and rev-vdW-DF2 in 2 if every adsorbate crowds every other), and wrongly in 3 of the 11 that didn't. It was off by 78 K (16%; +58 K) in 18 lowest reported temperatures of growth, against 47 K for guessing, and by 267 K (50%; +255 K) in 8 of decomposition, or 126 K (24%; +37 K) with graphite, against 86 K. Most of the processes that grew the metal burn the ligands of Ru, Rh or Ir, and none confirms the model's growth from a chloride, or of a silicide or an aluminide. The model also missed our pass mark on published processes for Co, Cu, Ni, Pt, W and four nitrides, with no silicide or aluminide among them. They were listed beforehand, but the model was then changed after runs on closely related cycles, and a few weren't calculated. In rev-vdW-DF2 it grew the metal in 13 of 15 that did (7 if every adsorbate crowds every other, and 4 in RPBE), though two of those were only a Cu precursor's own decomposition. The count stayed at 13 until more of nitrogen's steps were added, which made it 14, but that came after these results had been seen, so the gain is no test. It grew the metal in just 2 of 12 more that had been set aside as poorer tests. It grew a conducting nitride in 2 of 10 that did, and only from 450 °C. Of 28 that gave an oxide, another nitride or nothing, it wrongly grew the conductor in 11 (4 with that crowding), and nothing in 14. With O₂ or O₃ as the only co-reactant, all 12 processes of Co, Cu, Ni and W really gave oxides, but it gave the metal in 7. It was off by a mean 122 K (23% of the absolute temperature; +89 K with its sign) in 11 lowest reported temperatures of growth, most of all on the nitrides, against 79 K for guessing their median. In 11 temperatures of decomposition, many only bounds and none on Cu or Ni, it was off by 264 K (51%; +264 K), or 135 K (26%; +84 K) with graphite, against 66 K."], "members": [{"member": "Cu(P(CH3)3)(acac)", "note": "No temperature can be given in RPBE. Perhaps lower in rev-vdW-DF2, r²SCAN+rVV10 and optB88-vdW. At 475 to 500 °C in rev-vdW-DF2 the deposit rises in step with the precursor's dose, though the precursor alone deposits almost nothing. That run has only the shared steps, and may crowd the precursor's own O, N or Si differently, so either result may be false. The precursor's carbon has no sink in the model's main runs, so any that stays shuts the face, and limits the growth by assumption. A lack of deposition by the precursor alone, or a window's upper end, is therefore no sign that it's stable. In the other limit, if its carbon can also become graphite with no barrier, which may be too easy, the precursor alone first goes on depositing at 50 °C in rev-vdW-DF2. Only bare C atoms and chains become graphite, so any other fragments can jam the face, and delay that by over 100 K.", "rev-vdW-DF2": 323.0, "r²SCAN+rVV10": 323.0, "optB88-vdW": 323.0}, {"member": "Cu(P(CH3)3)Cp", "note": "No temperature can be given in RPBE. With shared crowding, 698 K. As the precursor lands, a ligand already lets go of much of its hold on the metal, so its binding includes that, and its first barriers aren't those of the whole molecule. Whether a search finds such a form is partly chance, and can make similar precursors' binding differ by over 2 eV. The precursor's carbon has no sink in the model's main runs, so any that stays shuts the face, and limits the growth by assumption. A lack of deposition by the precursor alone, or a window's upper end, is therefore no sign that it's stable. In the other limit, if its carbon can also become graphite with no barrier, which may be too easy, the precursor alone first goes on depositing at 400 °C in rev-vdW-DF2. Only bare C atoms and chains become graphite, so any other fragments can jam the face, and delay that by over 100 K.", "rev-vdW-DF2": 673.0, "r²SCAN+rVV10": 673.0, "optB88-vdW": 673.0}, {"member": "Cu(acac)2", "note": "No temperature can be given in RPBE. With shared crowding, 748 K. At 475 to 525 °C in rev-vdW-DF2; 525 °C in optB88-vdW the deposit rises in step with the precursor's dose, though the precursor alone deposits almost nothing. That run has only the shared steps, and may crowd the precursor's own O, N or Si differently, so either result may be false. As the precursor lands, a ligand already lets go of much of its hold on the metal, so its binding includes that, and its first barriers aren't those of the whole molecule. Whether a search finds such a form is partly chance, and can make similar precursors' binding differ by over 2 eV. The precursor's carbon has no sink in the model's main runs, so any that stays shuts the face, and limits the growth by assumption. A lack of deposition by the precursor alone, or a window's upper end, is therefore no sign that it's stable. In the other limit, if its carbon can also become graphite with no barrier, which may be too easy, the precursor alone first goes on depositing at 450 °C in rev-vdW-DF2. Only bare C atoms and chains become graphite, so any other fragments can jam the face, and delay that by over 100 K.", "rev-vdW-DF2": 723.0, "r²SCAN+rVV10": 723.0, "optB88-vdW": 723.0}, {"member": "Cu(dmap)2", "note": "No temperature can be given in RPBE. Perhaps lower in rev-vdW-DF2, r²SCAN+rVV10 and optB88-vdW. Published ALD with this precursor runs at 80 to 175 °C, so any deposition by itself there, and the unlimited growth that follows from it, are probably false. As the precursor lands, a ligand already lets go of much of its hold on the metal, so its binding includes that, and its first barriers aren't those of the whole molecule. Whether a search finds such a form is partly chance, and can make similar precursors' binding differ by over 2 eV. The precursor's carbon has no sink in the model's main runs, so any that stays shuts the face, and limits the growth by assumption. A lack of deposition by the precursor alone, or a window's upper end, is therefore no sign that it's stable. In the other limit, if its carbon can also become graphite with no barrier, which may be too easy, the precursor alone first goes on depositing at 50 °C in rev-vdW-DF2. Only bare C atoms and chains become graphite, so any other fragments can jam the face, and delay that by over 100 K.", "rev-vdW-DF2": 323.0, "r²SCAN+rVV10": 323.0, "optB88-vdW": 323.0}, {"member": "Cu(hfac)(cod)", "note": "No temperature can be given in RPBE. Perhaps lower in rev-vdW-DF2, r²SCAN+rVV10 and optB88-vdW. As the precursor lands, a ligand already lets go of much of its hold on the metal, so its binding includes that, and its first barriers aren't those of the whole molecule. Whether a search finds such a form is partly chance, and can make similar precursors' binding differ by over 2 eV. The precursor's carbon has no sink in the model's main runs, so any that stays shuts the face, and limits the growth by assumption. A lack of deposition by the precursor alone, or a window's upper end, is therefore no sign that it's stable. In the other limit, if its carbon can also become graphite with no barrier, which may be too easy, the precursor alone first goes on depositing at 50 °C in rev-vdW-DF2. Only bare C atoms and chains become graphite, so any other fragments can jam the face, and delay that by over 100 K.", "rev-vdW-DF2": 323.0, "r²SCAN+rVV10": 323.0, "optB88-vdW": 323.0}, {"member": "Cu(hfac)(vtms)", "note": "No temperature can be given in rev-vdW-DF2, r²SCAN+rVV10, optB88-vdW and RPBE. The precursor's carbon has no sink in the model's main runs, so any that stays shuts the face, and limits the growth by assumption. A lack of deposition by the precursor alone, or a window's upper end, is therefore no sign that it's stable. Other residues, or fragments that don't reach bare C, can still shut the face, so that is no sign of stability either."}, {"member": "Cu(hfac)2", "note": "No temperature can be given in rev-vdW-DF2, r²SCAN+rVV10, optB88-vdW and RPBE. As the precursor lands, a ligand already lets go of much of its hold on the metal, so its binding includes that, and its first barriers aren't those of the whole molecule. Whether a search finds such a form is partly chance, and can make similar precursors' binding differ by over 2 eV. The precursor's carbon has no sink in the model's main runs, so any that stays shuts the face, and limits the growth by assumption. A lack of deposition by the precursor alone, or a window's upper end, is therefore no sign that it's stable. Other residues, or fragments that don't reach bare C, can still shut the face, so that is no sign of stability either."}, {"member": "[Cu(Me-amd)]2", "note": "As the precursor lands, a ligand already lets go of much of its hold on the metal, so its binding includes that, and its first barriers aren't those of the whole molecule. Whether a search finds such a form is partly chance, and can make similar precursors' binding differ by over 2 eV. The precursor's carbon has no sink in the model's main runs, so any that stays shuts the face, and limits the growth by assumption. A lack of deposition by the precursor alone, or a window's upper end, is therefore no sign that it's stable. In the other limit, if its carbon can also become graphite with no barrier, which may be too easy, the precursor alone first goes on depositing at 125 °C in rev-vdW-DF2. Only bare C atoms and chains become graphite, so any other fragments can jam the face, and delay that by over 100 K.", "rev-vdW-DF2": 398.0, "r²SCAN+rVV10": 348.0, "optB88-vdW": 398.0, "RPBE": 698.0}, {"member": "[Cu(iPr-amd)]2", "note": "No temperature can be given in RPBE. Perhaps lower in rev-vdW-DF2, r²SCAN+rVV10 and optB88-vdW. As the precursor lands, a ligand already lets go of much of its hold on the metal, so its binding includes that, and its first barriers aren't those of the whole molecule. Whether a search finds such a form is partly chance, and can make similar precursors' binding differ by over 2 eV. The precursor's carbon has no sink in the model's main runs, so any that stays shuts the face, and limits the growth by assumption. A lack of deposition by the precursor alone, or a window's upper end, is therefore no sign that it's stable. In the other limit, if its carbon can also become graphite with no barrier, which may be too easy, the precursor alone first goes on depositing at 50 °C in rev-vdW-DF2. Only bare C atoms and chains become graphite, so any other fragments can jam the face, and delay that by over 100 K.", "rev-vdW-DF2": 323.0, "r²SCAN+rVV10": 323.0, "optB88-vdW": 323.0}], "agreement": {"all methods but RPBE": {"on_each_member's_sign": {"agree": 7, "disagree": 0}, "on_each_pair's_order": {"agree": 11, "disagree": 0, "too_close_to_tell": 10}}, "all methods": {"on_each_member's_sign": {"agree": 7, "disagree": 0}, "on_each_pair's_order": {"agree": 11, "disagree": 0, "too_close_to_tell": 10}}, "r²SCAN+rVV10 against rev-vdW-DF2": {"on_each_member's_sign": {"agree": 7, "disagree": 0}, "on_each_pair's_order": {"agree": 11, "disagree": 0, "too_close_to_tell": 10}, "mean_difference": -7.14, "mean_absolute_difference_as_percent_of_the_mean_size": 1.6, "mean_absolute_difference_in_changes_between_members_as_percent_of_their_mean_size": 7.6}, "optB88-vdW against rev-vdW-DF2": {"on_each_member's_sign": {"agree": 7, "disagree": 0}, "on_each_pair's_order": {"agree": 15, "disagree": 0, "too_close_to_tell": 6}, "mean_difference": 0.0, "mean_absolute_difference_as_percent_of_the_mean_size": 0.0, "mean_absolute_difference_in_changes_between_members_as_percent_of_their_mean_size": 0.0}}}, {"quantity": "the width of the film's window of self-limited growth up to 400 °C, in K (25 for each temperature in it)", "methods_and_checks": ["Doses are 10 Pa of the precursor for 2 s and 100 Pa of each co-reactant for 10 s. optB88-vdW is close kin to rev-vdW-DF2, and RPBE has no dispersion, which can give a molecule a false barrier to landing. The model has only the film's own surface and buries free carbon only where a quantity says so, so it can miss the decomposition that ends a real window. It assumes that by-products never return, so that an uphill cycle can run, that a dose of Si or B limits itself, and that just one layer of a compound film can react in a cycle, and mixes freely. It also assumes that H and a co-reactant's own species don't crowd the precursor's, though in DFT's layers they do. Many windows rest on that, so a note gives rev-vdW-DF2's value with shared crowding where it differs. Each cycle has its own list of steps, whose choice can change a carbon-bearing precursor's growth hundreds of times, and decide whether there is any. A full layer can jam, since a step's products need their whole size in it, which can give a false lack of growth. Growth can be very sensitive to those sizes: making one residue 7% smaller cut one cycle's a hundredfold, and giving fragments that differ only in H their own sizes, in place of one, moved some onsets by over 200 K, in several functionals alike. Growth counts as the film's where it's near its composition, the precursor doesn't go on depositing with its residues, and no one foreign solid stays favoured, with over one atom a nm² of its foreign elements on the face, through all the doses (in unlimited growth, the precursor's) of the last cycle, or of most of the last ones where they swing. One usually is after some dose, so a real film may be impure. Growth doesn't count as self-limited where a longer dose of the precursor, or of a co-reactant with Al or Zn, was found to raise the deposit steeply, to several layers. All four functionals put every checked deposition from a halide, a carbonyl or RuO4 too far uphill, by about half of its enthalpy's mean size, so a lack of growth, or etching, may be false even where they agree. This model missed our pass mark against published processes (70% of each outcome right, and temperatures within 50 K, better than guessing their median and 75% in order). So did an earlier version, whose cases guided its changes. It ran at its own doses, on flat faces, and is fitted to no case, but wasn't built blind to any. Growth counted, self-limited or not, at any temperature that the paper tried, unless one foreign solid stayed favoured. The figures are rev-vdW-DF2's. Its new cases are too few for a pass. Of 6 processes that grew the metal, it grew it in 3, but all of those are just old cases with one more dose. In 6 that grew an oxide or a nitride, it grew no metal, but nothing else either. For 7 precursors, its temperatures of decomposition were a mean 219 K from the published ones (42% of the absolute temperature; +162 K with its sign), or 120 K (23%; +40 K) if their carbon can become graphite, against 85 K for guessing their median. Many of the published ones are only upper bounds, and one is disputed. On the old cases, which are no test of the changes, it grew the metal in 19 of the 24 that did (RPBE in 4, and rev-vdW-DF2 in 2 if every adsorbate crowds every other), and wrongly in 3 of the 11 that didn't. It was off by 78 K (16%; +58 K) in 18 lowest reported temperatures of growth, against 47 K for guessing, and by 267 K (50%; +255 K) in 8 of decomposition, or 126 K (24%; +37 K) with graphite, against 86 K. Most of the processes that grew the metal burn the ligands of Ru, Rh or Ir, and none confirms the model's growth from a chloride, or of a silicide or an aluminide. The model also missed our pass mark on published processes for Co, Cu, Ni, Pt, W and four nitrides, with no silicide or aluminide among them. They were listed beforehand, but the model was then changed after runs on closely related cycles, and a few weren't calculated. In rev-vdW-DF2 it grew the metal in 13 of 15 that did (7 if every adsorbate crowds every other, and 4 in RPBE), though two of those were only a Cu precursor's own decomposition. The count stayed at 13 until more of nitrogen's steps were added, which made it 14, but that came after these results had been seen, so the gain is no test. It grew the metal in just 2 of 12 more that had been set aside as poorer tests. It grew a conducting nitride in 2 of 10 that did, and only from 450 °C. Of 28 that gave an oxide, another nitride or nothing, it wrongly grew the conductor in 11 (4 with that crowding), and nothing in 14. With O₂ or O₃ as the only co-reactant, all 12 processes of Co, Cu, Ni and W really gave oxides, but it gave the metal in 7. It was off by a mean 122 K (23% of the absolute temperature; +89 K with its sign) in 11 lowest reported temperatures of growth, most of all on the nitrides, against 79 K for guessing their median. In 11 temperatures of decomposition, many only bounds and none on Cu or Ni, it was off by 264 K (51%; +264 K), or 135 K (26%; +84 K) with graphite, against 66 K."], "members": [{"member": "Cu(P(CH3)3)(acac)", "note": "At 475 to 500 °C in rev-vdW-DF2 the deposit rises in step with the precursor's dose, though the precursor alone deposits almost nothing. That run has only the shared steps, and may crowd the precursor's own O, N or Si differently, so either result may be false. The precursor's carbon has no sink in the model's main runs, so any that stays shuts the face, and limits the growth by assumption. A lack of deposition by the precursor alone, or a window's upper end, is therefore no sign that it's stable. In the other limit, if its carbon can also become graphite with no barrier, which may be too easy, the precursor alone first goes on depositing at 50 °C in rev-vdW-DF2. Only bare C atoms and chains become graphite, so any other fragments can jam the face, and delay that by over 100 K. Growth counts as self-limited at 175 and 375 to 450 °C in rev-vdW-DF2; 425 to 575 °C in r²SCAN+rVV10; 200 to 275, 350 and 425 to 450 °C in optB88-vdW, though it's unlimited at a lower temperature. Only thresholds tell the two apart, so it may still rise in step with the dose. ", "rev-vdW-DF2": 0.0, "r²SCAN+rVV10": 0.0, "optB88-vdW": 0.0, "RPBE": 0.0}, {"member": "Cu(P(CH3)3)Cp", "note": "As the precursor lands, a ligand already lets go of much of its hold on the metal, so its binding includes that, and its first barriers aren't those of the whole molecule. Whether a search finds such a form is partly chance, and can make similar precursors' binding differ by over 2 eV. The precursor's carbon has no sink in the model's main runs, so any that stays shuts the face, and limits the growth by assumption. A lack of deposition by the precursor alone, or a window's upper end, is therefore no sign that it's stable. In the other limit, if its carbon can also become graphite with no barrier, which may be too easy, the precursor alone first goes on depositing at 400 °C in rev-vdW-DF2. Only bare C atoms and chains become graphite, so any other fragments can jam the face, and delay that by over 100 K. ", "rev-vdW-DF2": 0.0, "optB88-vdW": 0.0, "RPBE": 0.0}, {"member": "Cu(acac)2", "note": "At 475 to 525 °C in rev-vdW-DF2; 525 °C in optB88-vdW the deposit rises in step with the precursor's dose, though the precursor alone deposits almost nothing. That run has only the shared steps, and may crowd the precursor's own O, N or Si differently, so either result may be false. As the precursor lands, a ligand already lets go of much of its hold on the metal, so its binding includes that, and its first barriers aren't those of the whole molecule. Whether a search finds such a form is partly chance, and can make similar precursors' binding differ by over 2 eV. The precursor's carbon has no sink in the model's main runs, so any that stays shuts the face, and limits the growth by assumption. A lack of deposition by the precursor alone, or a window's upper end, is therefore no sign that it's stable. In the other limit, if its carbon can also become graphite with no barrier, which may be too easy, the precursor alone first goes on depositing at 450 °C in rev-vdW-DF2. Only bare C atoms and chains become graphite, so any other fragments can jam the face, and delay that by over 100 K. ", "rev-vdW-DF2": 100.0, "r²SCAN+rVV10": 175.0, "optB88-vdW": 125.0, "RPBE": 0.0}, {"member": "Cu(dmap)2", "note": "Published ALD with this precursor runs at 80 to 175 °C, so any deposition by itself there, and the unlimited growth that follows from it, are probably false. As the precursor lands, a ligand already lets go of much of its hold on the metal, so its binding includes that, and its first barriers aren't those of the whole molecule. Whether a search finds such a form is partly chance, and can make similar precursors' binding differ by over 2 eV. The precursor's carbon has no sink in the model's main runs, so any that stays shuts the face, and limits the growth by assumption. A lack of deposition by the precursor alone, or a window's upper end, is therefore no sign that it's stable. In the other limit, if its carbon can also become graphite with no barrier, which may be too easy, the precursor alone first goes on depositing at 50 °C in rev-vdW-DF2. Only bare C atoms and chains become graphite, so any other fragments can jam the face, and delay that by over 100 K.", "rev-vdW-DF2": 0.0, "r²SCAN+rVV10": 0.0, "optB88-vdW": 0.0, "RPBE": 0.0}, {"member": "Cu(hfac)(cod)", "note": "As the precursor lands, a ligand already lets go of much of its hold on the metal, so its binding includes that, and its first barriers aren't those of the whole molecule. Whether a search finds such a form is partly chance, and can make similar precursors' binding differ by over 2 eV. The precursor's carbon has no sink in the model's main runs, so any that stays shuts the face, and limits the growth by assumption. A lack of deposition by the precursor alone, or a window's upper end, is therefore no sign that it's stable. In the other limit, if its carbon can also become graphite with no barrier, which may be too easy, the precursor alone first goes on depositing at 50 °C in rev-vdW-DF2. Only bare C atoms and chains become graphite, so any other fragments can jam the face, and delay that by over 100 K. Only thresholds tell the two apart, so it may still rise in step with the dose. At 250 °C in r²SCAN+rVV10 the cycles don't settle, but swing, and their mean is given. Such swings need the model's uniform layer, and may not be real.", "rev-vdW-DF2": 0.0, "r²SCAN+rVV10": 0.0, "optB88-vdW": 0.0, "RPBE": 0.0}, {"member": "Cu(hfac)(vtms)", "note": "The precursor's carbon has no sink in the model's main runs, so any that stays shuts the face, and limits the growth by assumption. A lack of deposition by the precursor alone, or a window's upper end, is therefore no sign that it's stable. Other residues, or fragments that don't reach bare C, can still shut the face, so that is no sign of stability either. ", "RPBE": 0.0}, {"member": "Cu(hfac)2", "note": "As the precursor lands, a ligand already lets go of much of its hold on the metal, so its binding includes that, and its first barriers aren't those of the whole molecule. Whether a search finds such a form is partly chance, and can make similar precursors' binding differ by over 2 eV. The precursor's carbon has no sink in the model's main runs, so any that stays shuts the face, and limits the growth by assumption. A lack of deposition by the precursor alone, or a window's upper end, is therefore no sign that it's stable. Other residues, or fragments that don't reach bare C, can still shut the face, so that is no sign of stability either. At 200 °C in r²SCAN+rVV10 the cycles don't settle, but swing, and their mean is given. Such swings need the model's uniform layer, and may not be real.", "r²SCAN+rVV10": 0.0, "RPBE": 0.0}, {"member": "[Cu(Me-amd)]2", "note": "With shared crowding, 100 K. As the precursor lands, a ligand already lets go of much of its hold on the metal, so its binding includes that, and its first barriers aren't those of the whole molecule. Whether a search finds such a form is partly chance, and can make similar precursors' binding differ by over 2 eV. The precursor's carbon has no sink in the model's main runs, so any that stays shuts the face, and limits the growth by assumption. A lack of deposition by the precursor alone, or a window's upper end, is therefore no sign that it's stable. In the other limit, if its carbon can also become graphite with no barrier, which may be too easy, the precursor alone first goes on depositing at 125 °C in rev-vdW-DF2. Only bare C atoms and chains become graphite, so any other fragments can jam the face, and delay that by over 100 K.", "r²SCAN+rVV10": 50.0, "optB88-vdW": 100.0, "RPBE": 0.0}, {"member": "[Cu(iPr-amd)]2", "note": "As the precursor lands, a ligand already lets go of much of its hold on the metal, so its binding includes that, and its first barriers aren't those of the whole molecule. Whether a search finds such a form is partly chance, and can make similar precursors' binding differ by over 2 eV. The precursor's carbon has no sink in the model's main runs, so any that stays shuts the face, and limits the growth by assumption. A lack of deposition by the precursor alone, or a window's upper end, is therefore no sign that it's stable. In the other limit, if its carbon can also become graphite with no barrier, which may be too easy, the precursor alone first goes on depositing at 50 °C in rev-vdW-DF2. Only bare C atoms and chains become graphite, so any other fragments can jam the face, and delay that by over 100 K.", "rev-vdW-DF2": 0.0, "r²SCAN+rVV10": 0.0, "optB88-vdW": 0.0, "RPBE": 0.0}, {"member": "[CuCl]3", "note": "For this halide the functionals may err downhill. rev-vdW-DF2's enthalpy of 1/4 [CuCl]4(g) → Cu(s) + 1/2 Cl2(g) at 25 °C is 0.72 eV, 28% under ωB97M-V's 1.00 (which uses the metal's measured sublimation), and optB88-vdW's is near it. So their growth, above all by the precursor alone, may be false or begin too cold. In rev-vdW-DF2 CuCl's dose is over 10,000 times its vapour pressure at 50 °C, so it would probably just condense there. The model doesn't let it, so any growth there may be false. Growth counts as self-limited at 550 °C in rev-vdW-DF2; 500 to 600 °C in optB88-vdW, though it's unlimited at a lower temperature. Only thresholds tell the two apart, so it may still rise in step with the dose.", "rev-vdW-DF2": 0.0, "r²SCAN+rVV10": 0.0, "optB88-vdW": 0.0, "RPBE": 0.0}, {"member": "[CuI]3", "note": "For this halide the functionals may err downhill. rev-vdW-DF2's enthalpy of 1/4 [CuI]4(g) → Cu(s) + 1/2 I2(g) at 25 °C is 0.16 eV, 62% under ωB97M-V's 0.42 (which uses the metal's measured sublimation), and optB88-vdW's is near it. So their growth, above all by the precursor alone, may be false or begin too cold. In rev-vdW-DF2 CuI's dose is over 10,000 times its vapour pressure at 50 to 175 °C, so it would probably just condense there. The model doesn't let it, so any growth there may be false.", "rev-vdW-DF2": 0.0, "r²SCAN+rVV10": 0.0, "optB88-vdW": 0.0, "RPBE": 0.0}]}]}